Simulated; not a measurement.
{"material": "amorphous Zn₀.₈Si₀.₂O₁.₂ on GaN", "family": "amorphous insulators on GaN and silicon carbide", "design": {"channel": "GaN", "host": "Zn", "guest": "Si", "share": 0.2, "nitrogen": 0}, "what": "one cell of amorphous Zn₀.₈Si₀.₂O₁.₂", "formula": "Zn48O72Si12", "method": "Quenched from the melt with the learned potential PET-MAD, which also gave the vibrations, and relaxed with its cell in r²SCAN (our DFT code). The gap with vibrations is from one snapshot, so its difference from the gap at rest is noisy. A gap is at Γ. It passes over one filled level for every 20 anions, and up to as many empty ones that are spread over fewer than ten atoms. The optical permittivity is from r²SCAN in VASP.", "check_against_measurements": {"summary": "Barriers for holes were compared with 18 photoemission values from three groups, mostly of simple oxides on GaN. A change of insulator within one group's values was 0.63 eV off, against 1.03 eV for predicting no change, but among the metal oxides alone it was hardly better than predicting no change. Barriers for electrons failed the same check (1.6 eV off, no better than no change), and oxynitrides, the interface's own dipole and the other properties are unchecked.", "properties": {"barrier for holes": {"bar": "missed, with an error in a change of 0.63 eV, where 0.5 was allowed and predicting no change gives 1.03", "least_change_taken_as_resolved": "0.65 eV"}}, "failed": {"barrier for electrons": "an error in a change of 1.63 eV, against a bar of 0.50 and 1.60 for predicting no change"}}, "known_limit": "Against 12 measured cases on GaN and SiC, ten of this method's conduction edges were within about 0.8 eV, as often high as low. MgO's was about 3 eV too low, and that of an oxide of Al and Ti 1.5 eV too high. So a change in the barrier for electrons between insulators was no better than predicting none.", "caveats": ["By our own rule, a cell is partly crystallised if its cations' strongest Bragg peak is over half a perfect crystal's. Glassy ones have 0.15 to 0.4 of it, and some lie between.", "The hybrid's gaps of these glasses can miss those of real films by about 2 eV either way. Silica's is 9.9 eV against a measured 8.9 (Afanas'ev and Stesmans, 2000), and MgO's barriers on GaN are 2.3 eV for holes and 0.1 for electrons, against a measured 1.2 and 2.8 (Supardan and colleagues, 2019)."], "quench_ps": 15.3, "partly_crystallised": false, "density_g_cm3": 4.642, "optical_permittivity_zz": 3.473, "gap_ev": {"r2scan": 2.031, "hse06": 3.28, "dielectric_dependent_pbe0": 4.383, "dielectric_dependent_pbe0_with_vibrations": 4.149}, "cations": {"Si": {"anions_around": 4.0, "median_bond_angstrom": 1.629}, "Zn": {"anions_around": 3.917, "median_bond_angstrom": 1.975}}, "largest_force_left_ev_angstrom": 0.025, "structure_from_learned_potential": {"lattice_angstrom": [[11.87, 0.0, 0.0], [0.0, 11.87, 0.0], [0.0, 0.0, 11.87]], "sites_fractional": [["Zn", 0.9515, 0.2515, 0.0727], ["Zn", 0.1, 0.1215, 0.8598], ["O", 0.2944, 0.5967, 0.7919], ["O", 0.4109, 0.3877, 0.8784], ["O", 0.877, 0.8962, 0.6192], ["O", 0.0633, 0.1638, 0.1508], ["Zn", 0.2544, 0.4641, 0.8851], ["Zn", 0.299, 0.4483, 0.1542], ["Zn", 0.1525, 0.8574, 0.4507], ["O", 0.3538, 0.02, 0.5845], ["O", 0.7326, 0.0773, 0.9882], ["Si", 0.1082, 0.3757, 0.674], ["O", 0.0444, 0.7991, 0.3357], ["Zn", 0.8899, 0.6558, 0.7311], ["O", 0.2648, 0.4239, 0.3468], ["O", 0.5076, 0.6886, 0.3798], ["Zn", 0.5518, 0.511, 0.1032], ["O", 0.907, 0.6242, 0.5694], ["Zn", 0.2016, 0.8979, 0.0213], ["O", 0.3261, 0.7943, 0.012], ["O", 0.4606, 0.4173, 0.1976], ["O", 0.581, 0.5196, 0.7197], ["O", 0.2812, 0.9064, 0.37], ["Zn", 0.0599, 0.5274, 0.0731], ["O", 0.978, 0.0437, 0.3271], ["O", 0.0365, 0.9707, 0.8038], ["O", 0.7656, 0.9893, 0.4291], ["Zn", 0.2224, 0.6295, 0.6517], ["Zn", 0.9188, 0.7611, 0.0822], ["O", 0.0431, 0.8328, 0.9927], ["Zn", 0.5068, 0.7862, 0.9837], ["Zn", 0.35, 0.264, 0.7655], ["Si", 0.7595, 0.8281, 0.61], ["O", 0.478, 0.1101, 0.8225], ["O", 0.2855, 0.8786, 0.7678], ["Si", 0.8161, 0.6421, 0.4685], ["Zn", 0.4357, 0.2552, 0.144], ["Zn", 0.942, 0.3931, 0.8693], ["Zn", 0.0089, 0.9196, 0.2211], ["Zn", 0.765, 0.3781, 0.4829], ["O", 0.9311, 0.3903, 0.4739], ["O", 0.727, 0.541, 0.4585], ["Zn", 0.5932, 0.1819, 0.3547], ["Si", 0.5417, 0.8122, 0.3299], ["O", 0.4697, 0.2663, 0.6491], ["Zn", 0.327, 0.7466, 0.8528], ["Si", 0.9862, 0.8579, 0.8708], ["Zn", 0.2259, 0.1447, 0.0842], ["O", 0.3572, 0.0513, 0.1902], ["Zn", 0.4677, 0.3917, 0.3652], ["O", 0.2192, 0.0513, 0.958], ["Zn", 0.78, 0.4259, 0.0837], ["O", 0.5974, 0.1121, 0.5087], ["O", 0.7374, 0.7372, 0.7098], ["Si", 0.242, 0.5573, 0.3505], ["O", 0.549, 0.2103, 0.0507], ["O", 0.0096, 0.6498, 0.168], ["O", 0.118, 0.2925, 0.5614], ["O", 0.3057, 0.6172, 0.4565], ["O", 0.2012, 0.7722, 0.5847], ["O", 0.2785, 0.609, 0.2309], ["Zn", 0.5694, 0.069, 0.9448], ["O", 0.4968, 0.702, 0.8472], ["Si", 0.0055, 0.2757, 0.4806], ["Zn", 0.8035, 0.1809, 0.8884], ["Zn", 0.7124, 0.4312, 0.7697], ["Zn", 0.7452, 0.6005, 0.9337], ["Si", 0.4421, 0.63, 0.4843], ["O", 0.2271, 0.1436, 0.7497], ["O", 0.6793, 0.2857, 0.8448], ["Zn", 0.8495, 0.2457, 0.6597], ["Zn", 0.2017, 0.0711, 0.6073], ["O", 0.9416, 0.4312, 0.0256], ["O", 0.0866, 0.9758, 0.5511], ["O", 0.4848, 0.4996, 0.4897], ["O", 0.1215, 0.5039, 0.624], ["O", 0.8606, 0.9022, 0.1553], ["Zn", 0.8607, 0.9922, 0.7503], ["Zn", 0.1171, 0.8685, 0.6886], ["O", 0.5171, 0.6668, 0.0988], ["O", 0.7753, 0.122, 0.7322], ["O", 0.753, 0.7602, 0.49], ["Zn", 0.7542, 0.9154, 0.0128], ["Zn", 0.2749, 0.2575, 0.3256], ["Si", 0.0635, 0.139, 0.2846], ["Zn", 0.3522, 0.8591, 0.6084], ["O", 0.808, 0.279, 0.1388], ["O", 0.9667, 0.2147, 0.9109], ["O", 0.7146, 0.3382, 0.6278], ["Zn", 0.5051, 0.984, 0.165], ["Zn", 0.6787, 0.48, 0.3158], ["O", 0.6415, 0.337, 0.3763], ["O", 0.7701, 0.727, 0.024], ["Si", 0.2616, 0.9893, 0.2679], ["O", 0.0106, 0.7545, 0.7827], ["Zn", 0.5796, 0.6876, 0.7055], ["O", 0.8904, 0.6388, 0.3521], ["O", 0.2796, 0.2765, 0.158], ["Zn", 0.6043, 0.1858, 0.7257], ["Zn", 0.3343, 0.028, 0.8147], ["O", 0.6658, 0.806, 0.2721], ["O", 0.1027, 0.5831, 0.368], ["O", 0.4518, 0.711, 0.5945], ["Zn", 0.3678, 0.7226, 0.1564], ["O", 0.2043, 0.4897, 0.0318], ["Zn", 0.9288, 0.0105, 0.493], ["O", 0.1952, 0.1069, 0.322], ["Zn", 0.6738, 0.7, 0.1538], ["Zn", 0.4571, 0.539, 0.8255], ["O", 0.7106, 0.5405, 0.1806], ["O", 0.5485, 0.9119, 0.4232], ["Zn", 0.6976, 0.1677, 0.1237], ["Zn", 0.0167, 0.525, 0.5055], ["O", 0.8374, 0.5278, 0.8211], ["O", 0.6495, 0.4722, 0.9761], ["O", 0.9786, 0.3528, 0.7178], ["O", 0.6557, 0.9188, 0.6121], ["O", 0.0513, 0.2563, 0.3537], ["O", 0.1659, 0.942, 0.1789], ["O", 0.5772, 0.9231, 0.0268], ["O", 0.6315, 0.0703, 0.2393], ["Zn", 0.4346, 0.1475, 0.5347], ["Zn", 0.5539, 0.3308, 0.9361], ["O", 0.9267, 0.1772, 0.5301], ["Zn", 0.7551, 0.9499, 0.271], ["Si", 0.0133, 0.6723, 0.3029], ["O", 0.8534, 0.8892, 0.8809], ["O", 0.451, 0.8434, 0.2344], ["Si", 0.6432, 0.9855, 0.4915], ["O", 0.2013, 0.361, 0.7702], ["Zn", 0.5471, 0.4029, 0.6093], ["O", 0.4258, 0.2328, 0.3858]]}, "structure_after_r2scan": {"lattice_angstrom": [[11.317, -0.071, -0.141], [-0.071, 11.788, -0.093], [-0.141, -0.093, 12.411]], "sites_fractional": [["Zn", 0.9525, 0.2702, 0.0675], ["Zn", 0.0938, 0.1171, 0.8604], ["O", 0.2986, 0.5989, 0.8004], ["O", 0.4058, 0.378, 0.8827], ["O", 0.8757, 0.8846, 0.6237], ["O", 0.0478, 0.1729, 0.1554], ["Zn", 0.2491, 0.4611, 0.8851], ["Zn", 0.3063, 0.4439, 0.1483], ["Zn", 0.1745, 0.8642, 0.4541], ["O", 0.3513, 0.0173, 0.5865], ["O", 0.7454, 0.0822, 0.9944], ["Si", 0.102, 0.3819, 0.6723], ["O", 0.0708, 0.8036, 0.3293], ["Zn", 0.8775, 0.6431, 0.7215], ["O", 0.2519, 0.4212, 0.3576], ["O", 0.5049, 0.691, 0.3841], ["Zn", 0.5594, 0.5029, 0.1179], ["O", 0.8977, 0.6281, 0.5593], ["Zn", 0.2055, 0.9005, 0.0239], ["O", 0.3259, 0.7867, 0.0185], ["O", 0.4678, 0.4066, 0.207], ["O", 0.5646, 0.5113, 0.72], ["O", 0.2913, 0.9278, 0.3689], ["Zn", 0.0711, 0.5411, 0.0772], ["O", 0.9721, 0.0459, 0.32], ["O", 0.0349, 0.9634, 0.7979], ["O", 0.7712, 0.9794, 0.4294], ["Zn", 0.2224, 0.6412, 0.6673], ["Zn", 0.9227, 0.7604, 0.0754], ["O", 0.0472, 0.8248, 0.9803], ["Zn", 0.5126, 0.7759, 0.9964], ["Zn", 0.3469, 0.2596, 0.7707], ["Si", 0.749, 0.8193, 0.6065], ["O", 0.4809, 0.118, 0.8349], ["O", 0.3425, 0.8713, 0.7848], ["Si", 0.8061, 0.6446, 0.4552], ["Zn", 0.4371, 0.2362, 0.1583], ["Zn", 0.9424, 0.3996, 0.8632], ["Zn", 0.0211, 0.9198, 0.2239], ["Zn", 0.7491, 0.3955, 0.49], ["O", 0.9268, 0.398, 0.4756], ["O", 0.7283, 0.5368, 0.4211], ["Zn", 0.5966, 0.1705, 0.3542], ["Si", 0.5401, 0.8099, 0.3288], ["O", 0.461, 0.2565, 0.6521], ["Zn", 0.3203, 0.7424, 0.869], ["Si", 0.9855, 0.8507, 0.8633], ["Zn", 0.2074, 0.1495, 0.0841], ["O", 0.3801, 0.0668, 0.2029], ["Zn", 0.4989, 0.3956, 0.3648], ["O", 0.2174, 0.0533, 0.9634], ["Zn", 0.7866, 0.4473, 0.052], ["O", 0.6029, 0.1118, 0.5034], ["O", 0.7258, 0.7324, 0.7029], ["Si", 0.2359, 0.5532, 0.3484], ["O", 0.5511, 0.2086, 0.0565], ["O", 0.0079, 0.654, 0.1713], ["O", 0.1147, 0.2977, 0.5646], ["O", 0.2985, 0.6245, 0.4479], ["O", 0.1927, 0.7802, 0.5948], ["O", 0.2718, 0.5968, 0.2306], ["Zn", 0.57, 0.0698, 0.9557], ["O", 0.5426, 0.6808, 0.8692], ["Si", 0.9995, 0.2819, 0.4807], ["Zn", 0.8051, 0.1792, 0.8856], ["Zn", 0.7074, 0.4301, 0.7646], ["Zn", 0.704, 0.6222, 0.9168], ["Si", 0.4395, 0.6306, 0.4831], ["O", 0.2227, 0.1353, 0.7578], ["O", 0.6828, 0.29, 0.8454], ["Zn", 0.838, 0.2423, 0.6526], ["Zn", 0.1961, 0.0656, 0.6204], ["O", 0.9533, 0.4382, 0.0142], ["O", 0.0807, 0.9775, 0.5414], ["O", 0.4836, 0.4993, 0.4901], ["O", 0.1186, 0.5119, 0.6288], ["O", 0.8691, 0.8996, 0.1539], ["Zn", 0.8441, 0.9824, 0.7511], ["Zn", 0.0522, 0.8554, 0.6525], ["O", 0.518, 0.6591, 0.1086], ["O", 0.7705, 0.1206, 0.7343], ["O", 0.7299, 0.7535, 0.4916], ["Zn", 0.7602, 0.915, 0.0147], ["Zn", 0.2819, 0.268, 0.3244], ["Si", 0.0557, 0.1483, 0.283], ["Zn", 0.3565, 0.8614, 0.6293], ["O", 0.8068, 0.3062, 0.1443], ["O", 0.9717, 0.2227, 0.9138], ["O", 0.706, 0.3438, 0.6255], ["Zn", 0.518, 0.9757, 0.1674], ["Zn", 0.7465, 0.4116, 0.2688], ["O", 0.6626, 0.323, 0.3648], ["O", 0.7638, 0.7276, 0.0269], ["Si", 0.2733, 0.0047, 0.2679], ["O", 0.0043, 0.7462, 0.7763], ["Zn", 0.563, 0.6779, 0.7097], ["O", 0.8845, 0.6749, 0.3503], ["O", 0.2734, 0.2784, 0.1579], ["Zn", 0.5975, 0.1846, 0.734], ["Zn", 0.3356, 0.0259, 0.8281], ["O", 0.6691, 0.8045, 0.2735], ["O", 0.0913, 0.5823, 0.3641], ["O", 0.4461, 0.7068, 0.5946], ["Zn", 0.3637, 0.7122, 0.1587], ["O", 0.2166, 0.4994, 0.0277], ["Zn", 0.9293, 0.02, 0.4803], ["O", 0.1959, 0.1192, 0.313], ["Zn", 0.6882, 0.692, 0.1643], ["Zn", 0.4679, 0.5274, 0.8471], ["O", 0.7308, 0.5337, 0.177], ["O", 0.5456, 0.9142, 0.4154], ["Zn", 0.7093, 0.1725, 0.1258], ["Zn", 0.0205, 0.5342, 0.5042], ["O", 0.8252, 0.535, 0.8268], ["O", 0.634, 0.4743, 0.9777], ["O", 0.9678, 0.3578, 0.7157], ["O", 0.6512, 0.9201, 0.6055], ["O", 0.0403, 0.2597, 0.3582], ["O", 0.1792, 0.9549, 0.1739], ["O", 0.578, 0.9231, 0.0293], ["O", 0.6487, 0.0712, 0.2371], ["Zn", 0.4324, 0.1445, 0.5299], ["Zn", 0.5544, 0.3214, 0.9437], ["O", 0.9168, 0.1819, 0.5262], ["Zn", 0.7672, 0.9481, 0.2719], ["Si", 0.0138, 0.6817, 0.3007], ["O", 0.8464, 0.8835, 0.8772], ["O", 0.446, 0.8398, 0.2336], ["Si", 0.6441, 0.9831, 0.4883], ["O", 0.1977, 0.3632, 0.7669], ["Zn", 0.5241, 0.3993, 0.6107], ["O", 0.4337, 0.2364, 0.3918]]}, "run_times": ["r²SCAN and HSE06 on the channel's crystal in our DFT code (4 atoms): 11 s on 16 vCPUs (Intel Xeon).", "melt, quench and vibrations of the glass with PET-MAD, 6 runs (132 atoms): 2,754 to 3,947 s each on 4 vCPUs (AMD EPYC).", "r²SCAN relaxation of the glass in our DFT code, 6 runs (132 atoms): 155 to 936 s each on 16 vCPUs (AMD EPYC, Intel Xeon).", "levels of the glass in our DFT code, once with HSE06 and twice with dielectric-dependent PBE0, 6 runs (132 atoms): 481 to 1,036 s each on 16 vCPUs (AMD EPYC, Intel Xeon).", "melt and quench of the insulator on the channel with PET-MAD, 10 runs (320 atoms): 1,332 to 3,681 s each on 16 vCPUs (AMD EPYC).", "r²SCAN relaxation of the stack in our DFT code, 10 runs (410 atoms): 461 to 967 s each on 16 vCPUs (AMD EPYC, Intel Xeon)."]}